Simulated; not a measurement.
{"formula": "TiRe", "space_group": "Pm-3m", "property": "Bader charges", "method": {"name": "r²SCAN, with Bader's analysis of the density", "program": "our DFT code", "known_error": "In our tests on over 100 crystals, our DFT code's and VASP's mean charges of an element differed by 0.01 e in the median, and by about 0.3 e at most, in perchlorates, where our DFT code's match a calculation with all the electrons."}, "notes": ["A Bader charge is not an oxidation state: in a salt it's usually smaller, and in an alloy it also counts how the atoms share the space.", "Our own script averages the atoms' charges, and gives any maximum of the density on a bond between two like atoms of a non-metal or metalloid to those atoms.", "Electrons between the atoms, as in an electride, count as an atom's unless the density has a maximum there.", "The values leave out spin–orbit coupling.", "The remaining notes are on the crystal's structure and ground state.", "A real form can lie above another if it is made at high pressure or temperature. DFT can also misrank two forms, as r²SCAN puts rutile above anatase, and hcp Co above bcc."], "structure": {"cell": {"a": 3.104}, "sites": [["Ti", "1a", 0, 0, 0], ["Re", "1b", 0.5, 0.5, 0.5]], "relaxed_in": "r²SCAN", "starting_structure": "a measured one from the Crystallography Open Database"}, "values": {"mean_charges_e": {"Ti": 1.34, "Re": -1.34}, "mean_basin_volumes_Å3": {"Ti": 9.0, "Re": 20.9}}, "ground_state": {"method": "r²SCAN", "program": "our DFT code", "energy_above_hull_meV_per_atom": 49, "magnetic_order": "none"}, "notes_on_the_results": {"notes": ["The remaining notes are on the crystal's structure and ground state.", "The crystal lies 49 meV per atom above another structure of this formula, one built by analogy with a form of TiMo, in space group Imma."]}, "run_times": {"this_property": ["Our DFT code, r²SCAN single point with Bader charges (2 atoms, 6,750 k-points): 4 s on 4 vCPUs (AMD EPYC)."]}}